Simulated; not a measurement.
{"formula": "La2YInN", "space_group": "P4/mmm", "property": "optical response and colour of a metal", "method": {"name": "r²SCAN+rVV10", "program": "dft", "known_error": "In our tests on 21 metals, its reflectance near 633 nm missed the measured one by 4 percentage points in the median, but by 19 to 28 in copper, TiN and AuAl₂, and in an earlier test by 38 in VN."}, "notes": ["The spectrum is that of independent particles, without local fields or spin–orbit coupling. The free electrons' damping isn't calculated, but taken as 0.1 eV. The transitions between bands are smeared by 0.1 eV, and their lifetimes, which would smooth peaks and dips, are left out.", "A reflectance is a flat surface's at normal incidence, and the colour is that of its mirror reflection in daylight. They and ε are means over polarisations. The film is free-standing and has that mean ε, and the sunlight is AM1.5G. The sphere is far smaller than the wavelength, and a value for a range is a mean over photon energy.", "r²SCAN+rVV10 misplaces the f levels of La, so the transitions from or to them are unreliable.", "The lowest plasmon is taken as the first energy at which ε₁ rises through zero with an ε₂ under 2, or under 5 if that zero is sharp. The strongest peak of energy loss can lie far higher. Over 8 eV ε₁ often grazes zero, so the plasmon can be many eV wide, and another zero could have counted. Its energy hasn't been tested against measurement."], "values": {"unscreened_plasma_energy_of_free_electrons_eV": 3.07, "polarisation_of_plasmon_and_onset": "none, as they are those of the mean ε", "lowest_plasmon_eV": 11.22, "interband_onset_eV": null, "reflectance_percent": {"450 nm": 43, "550 nm": 52, "633 nm": 53, "650 nm": 54}, "permittivity_at_633_nm": {"ε1": -1.5, "ε2": 17}, "interband_ε2": {"0.5 eV": 2.5, "0.75 eV": 8.9, "1 eV": 20, "1.25 eV": 24, "1.5 eV": 36, "2 eV": 16, "3 eV": 10, "5 eV": 7.6}, "plasmonic_quality_−ε1/ε2_at_633_nm": 0.09, "colour_CIELAB": {"L*": 77, "a*": -1, "b*": 7, "C*": 7}, "sunlight_absorbed_by_an_opaque_piece_percent": 48, "daylight_through_a_10_nm_film_percent": 30, "width_of_hyperbolic_range_eV": 0.0, "absorption_of_a_small_sphere_in_water_um2_per_um3": {"400 to 700 nm": 20, "700 to 1350 nm": 4.1}, "mean_interband_ε2_from_800_to_2500_nm": 19}, "structure": {"cell": {"a": 5.111, "c": 4.848}, "sites": [["La", "2e", 0, 0.5, 0.5], ["Y", "1a", 0, 0, 0], ["In", "1c", 0.5, 0.5, 0], ["N", "1b", 0, 0, 0.5]], "relaxed_in": "r²SCAN+rVV10", "starting_structure": "a calculated one from the Alexandria database"}, "ground_state": {"method": "r²SCAN+rVV10", "program": "dft", "energy_above_hull_meV_per_atom": 38, "magnetic_order": "none"}, "notes_on_the_results": {"notes": ["The free electrons' plasma energy is 3.07 eV (3.1 across c and 3.0 along c). The mean ε₁ first rises through zero at 0.56 eV, but with an ε₂ of 8.6 that is too damped to count as a plasmon. The lowest zero that is sharp, or has little loss, is the plasmon at 11.22 eV.", "Up to 8 eV, the mean ε₂ of the transitions between bands has local peaks of 36 at 1.5 eV and 8.9 at 5.2 eV. It is already over 1 at 0.3 eV, the lowest energy that is looked at, so no onset is given. A clear window, in which it stays under 1 just above the plasmon, is looked for only where the plasmon lies under 5 eV.", "At 633 nm, by axis, ε is −2.6 + 18i across c and 0.68 + 15i along c. Depending on the polarisation, it reflects 55% across c and 48% along c, a contrast of 7 points.", "The absorption of a small sphere of it in water has no strong, clear peak between 0.5 and 5 eV, but rises to 50 μm² per μm³ by 5 eV. The sphere's plasmon needs ε₁ near −3.5 and a small ε₂.", "From 3.58 eV to 4.02 eV, ε₁ is negative for one polarisation and positive for another, and that is the widest of several such stretches. But to count as hyperbolic it has to be larger in size than ε₂ in both, and no such range is 0.05 eV wide. Within that stretch it comes nearest at 3.84 eV, where ε is −0.91 + 6.4i across c and 2.1 + 5.5i along c."]}, "run_times": {"this_property": ["r²SCAN+rVV10 single point with independent-particle optics (5 atoms, 432 k-points, 92 bands, k·p interpolation between the k-points): 51 s on 4 vCPUs (AMD EPYC)."]}}